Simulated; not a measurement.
{"formula": "NaCl", "space_group": "Fm-3m", "property": "lattice thermal conductivity", "of": {"temperature_K": 300}, "method": {"name": "the phonons' Boltzmann equation with three-phonon, four-phonon and isotope scattering, and wave-like tunnelling between branches, on forces from r²SCAN", "program": "The DFT code, phono3py 4.13 and FourPhonon 1.3, with our own scripts for the force constants", "known_error": "In our test of r²SCAN near 300 K on 44 crystals that are bonded in three dimensions, it lay typically 13% above single crystals' measured values and 50% above polycrystals', and one in ten was off by a factor of 2."}, "notes": ["The conductivity is a mean over directions, for the perfect lattice as it is at 0 K, whether or not that survives to this temperature.", "The force constants were fitted to the forces in 72 randomly displaced supercells, with Born charges found by perturbation theory with r²SCAN.", "The strongest bonds set the cubic forces' share, which says little of a loosely held atom.", "The carriers' medians are weighted by the heat that each mode carries, and that of the free path needn't be the product of the other two. These medians follow whichever modes still carry the heat, so more scattering can raise them.", "Branches are counted from the lowest at each wavevector.", "The phonons' mesh has 9,261 wavevectors, and a listed mode's share of the heat is that of all its equivalent wavevectors together. The modes nearest Γ also stand for the longer waves that the mesh misses, so their shares, and those of the lowest frequencies, depend on the mesh. The four-phonon rates are sampled at random, so the lifetime and share of a mode that is scattered mostly that way can be far off.", "Tunnelling between branches is in the conductivity, and is left out of the shares of the heat and of the medians. Tunnelling isn't calculated again for any figure in grains, with one isotope or without four-phonon scattering.", "The grains' walls are taken to scatter every phonon.", "Wavevectors q are in the reciprocal axes of the conventional cell.", "The remaining notes are on the crystal's structure and ground state.", "The gap of a halide in r²SCAN is typically 25 to 35% too narrow, by our tests."], "structure": {"cell": {"a": 5.606}, "sites": [["Na", "4a", 0, 0, 0], ["Cl", "4b", 0.5, 0.5, 0.5]], "relaxed_in": "r²SCAN", "starting_structure": "a measured one from the Crystallography Open Database"}, "values": {"conductivity_W_per_m_K": 6.3, "isotopically_pure_conductivity_W_per_m_K": 6.4, "conductivity_in_100_nm_grains_W_per_m_K": 4.9, "lattice_thermal_diffusivity_mm2_per_s": 3.5, "isochoric_heat_capacity_MJ_per_m3_K": 1.8, "heat_carriers": {"median_free_path_nm": 12, "median_speed_km_per_s": 2.4, "median_lifetime_ps": 4.6, "percent_of_heat_capacity_that_carries_half_the_heat": 7.1}, "frequency_below_which_heat_is_carried_cm-1": {"50%": 91, "90%": 144}, "percent_of_heat_by_frequency_cm-1": {"0 to 20": 10, "20 to 40": 10, "40 to 60": 9, "60 to 80": 12, "80 to 100": 16, "100 to 120": 19, "120 to 140": 11, "140 to 160": 6, "160 to 180": 3, "over 180": 3}, "percent_of_heat_by_branch": {"1": 40, "2": 30, "3": 23, "4": 3, "5": 1, "6": 3}, "modes_that_carry_the_most_heat": [{"branch": 1, "at": "q = (2/21, 0, 0)", "equivalent_wavevectors": 6, "frequency_cm-1": 14, "speed_km_per_s": 2.5, "lifetime_ps": 340, "percent_of_heat": 3.4}, {"branch": 2, "at": "q = (2/21, 0, 0)", "equivalent_wavevectors": 6, "frequency_cm-1": 14, "speed_km_per_s": 2.5, "lifetime_ps": 340, "percent_of_heat": 3.4}, {"branch": 1, "at": "q = (2/21, 2/21, 0)", "equivalent_wavevectors": 12, "frequency_cm-1": 20, "speed_km_per_s": 2.5, "lifetime_ps": 180, "percent_of_heat": 3.0}, {"branch": 3, "at": "q = (1/21, 1/21, 1/21)", "equivalent_wavevectors": 8, "frequency_cm-1": 22, "speed_km_per_s": 4.5, "lifetime_ps": 54, "percent_of_heat": 2.6}, {"branch": 1, "at": "q = (4/21, 2/21, 0)", "equivalent_wavevectors": 24, "frequency_cm-1": 31, "speed_km_per_s": 2.4, "lifetime_ps": 75, "percent_of_heat": 2.0}, {"branch": 1, "at": "q = (2/7, 2/21, 0)", "equivalent_wavevectors": 24, "frequency_cm-1": 43, "speed_km_per_s": 2.2, "lifetime_ps": 40, "percent_of_heat": 0.9}, {"branch": 1, "at": "q = (4/21, 0, 0)", "equivalent_wavevectors": 6, "frequency_cm-1": 28, "speed_km_per_s": 2.3, "lifetime_ps": 110, "percent_of_heat": 0.7}, {"branch": 2, "at": "q = (4/21, 0, 0)", "equivalent_wavevectors": 6, "frequency_cm-1": 28, "speed_km_per_s": 2.3, "lifetime_ps": 110, "percent_of_heat": 0.7}], "heat_capacity_weighted_anharmonic_linewidth_percent_of_frequency": 3.4, "that_linewidth_without_four_phonon_scattering_percent": 1.3, "cubic_forces_at_classical_thermal_displacements_percent_of_harmonic": 28, "four_phonon_percent_of_heat_carrying_phonons_scattering": 31, "tunnelling_percent_of_conductivity": 3}, "measured": ["The measured thermal conductivity of the lattice is 7.1 W/(m K), at 300 K (quoted by Toher et al., arXiv:1407.7789, 2014).", "Defects scatter too, so a real sample's value tends to lie below a perfect crystal's.", "Measured: thermal conductivity 0.064 W/(cm K) (273 K, lattice part).", "Measured: thermal conductivity 7.1 W/(m K) (300 K).", "Measured: thermal conductivity 6.4 W/(m K) (300 K)."], "ground_state": {"method": "r²SCAN", "program": "dft", "energy_above_hull_meV_per_atom": 0, "magnetic_order": "none"}, "notes_on_the_results": {"notes": ["The conductivity would be 87% higher without four-phonon scattering, and 3% lower in the relaxation-time approximation. The rise without four-phonon scattering is more than those collisions' share suggests, partly since it rests on modes with little other scattering, which are sampled coarsely.", "Our own correction for the longest sound waves, which phono3py's mesh samples poorly, gives 5% of the conductivity.", "A separate calculation of its harmonic spectrum, by frozen waves, found no imaginary mode at its own wavevectors."]}, "run_times": {"this_property": ["Drawing of randomly displaced supercells: 1 s on 4 vCPUs (AMD EPYC).", "r²SCAN single point, 76 runs: from 4 s (18 atoms, 2×2×2 k-mesh) to 32 s (30 atoms, 2×2×2 k-mesh) on 4 vCPUs, summing to 12 min.", "r²SCAN DFPT permittivity and Born charges with their ground state (2 atoms, 6×6×6 k-mesh): 7 s on 4 vCPUs (Intel Xeon).", "phono3py and FourPhonon, phonon Boltzmann transport with three-phonon scattering and randomly sampled four-phonon processes, after a fit of force constants to given forces (2 atoms, 9,261 three-phonon q-points): 2.2 min on 16 vCPUs (AMD EPYC).", "Together these used 83 vCPU-minutes."]}}